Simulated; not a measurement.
{"property": "core-level binding energies and their shifts (XPS)", "surface": "bare Ge(100), with buckled dimers (p(2×2))", "species": "ZrCp(NMe2)3 ((cyclopentadienyl)tris(dimethylamido)zirconium), adsorbed whole. 2 of its N are each bonded to 1 Ge of the surface.", "structure_from": "r²SCAN+rVV10 in our DFT code relaxed it, after a search with a learned potential. It's the lowest structure found in which the adsorbate stays whole, and its reactions, which may lead lower, weren't searched for. In that functional it lies at -2.08 eV from the clean slab and the free adsorbate.", "series": ["Core levels after adsorption of compounds of Zr on bare Ge(100), with buckled dimers (p(2×2)), changing the ligands", "Core levels after adsorption of ZrCp(NMe2)3 on the bare (100) faces of group IV, changing the crystal", "Core levels after adsorption of ZrCp(NMe2)3 on Ge(100), changing how the surface is ended"], "slab": "The slab was cut from the bulk crystal, with 7 atomic layers and an H-capped back. The lowest 2 layers and their H are held. Here its cell has 56 Ge, 39 H, Zr, 11 C and 3 N in all, on 1.28 nm², which makes 0.78 of the added species per nm². The p(2×2) buckling stands in for the real face's closely related c(4×2).", "definition": "A binding energy is the energy that takes one electron out of that atom's core shell, with the other electrons relaxed and the nuclei held, as in the main line of an X-ray photoelectron spectrum (XPS). It counts from the clean face's vacuum level, with the substrate's own lines held where they are on the clean face, as spectra are aligned in practice. A measured spectrum counts from the sample's Fermi level, and so lies several eV lower, so it's the distances between the lines here, the substrate's included, that compare with one. A shift is this line less the other, so that a positive one is a higher binding energy. Its initial-state part is the change in the depth of the shell's Kohn–Sham level without a hole, and its final-state part is the rest, which is negative where the hole is better screened. Satellites, multiplets and vibrations are left out.", "method": "Plane-wave PAW DFT in VASP 6.6.1, in r²SCAN, HSE06 and PBEsol, all on that one structure, with a cutoff of 450 eV, real-space projectors, Gaussian smearing of 0.05 eV, a shifted 2×2 mesh, and the Coulomb kernel cut off across the vacuum. The PAW files are Ge_d, H, Zr_sv, C and N_GW. Each energy is the difference of two self-consistent total energies, with and without the hole (ΔSCF). The hole is spherical and has no spin, and the rest of the core is frozen. The runs have no spin. The electron leaves the slab. Our own classical correction turns the thin slab, with a hole in every cell, into a thick solid with one hole. It treats the hole as a charge in a layered dielectric (after Komsa and Pasquarello, Phys. Rev. Lett. 110, 095505, 2013), whose permittivity is the slab's own answer to a field in r²SCAN. With a hole the bands' fillings are held, with few or no empty bands, so VASP's warnings of too few bands and of their order are expected. The energy is minimised until a step gains under 3 meV, or for at most 16 steps (twice, if those still gain over 30), in PBEsol from the ground state's orbitals, and then in each other functional from the last one's. That aims at the state which grows out of the ground state, though where the hole pulls an empty level down, electrons can drift into it. Ge's 3d shell is in the valence, so a hole in its 3p shell stands in for one in 3d. HSE06 took one point of that mesh, plus r²SCAN's change from there to the whole mesh. Charges are Bader's, from critic2, and count the hole's own. They're only a rough guide to a shift, since a hole makes its atom's basin swell, and the border between two atoms of one element moves easily. So a species' gain of Bader electrons overstates what the hole draws from the slab, most of all where its atom is bonded to the surface. A bond here is a distance within about 0.4 Å of the sum of two covalent radii.", "scale": "The calculation gives only differences, so each functional is made to match one measured line of each element, which no shift depends on: Zr 3d5/2 at 178.8 eV from the Fermi level in zirconium (as given by the X-Ray Data Booklet), with HSE06 made to match r²SCAN on ZrCl4 gas instead; N 1s at 405.52 eV in NH3 gas (as given by Jana and Herbert, 2023); C 1s at 290.84 eV in CH4 gas (as given by Wang and Chong, 2025); Ge 3d5/2 at 36.85 eV in GeH4 gas (our estimate from the unresolved doublet's 36.9 eV in Perry and Jolly, 1973, on a later calibration). ", "known_errors": "Our lab check was on bare and ended faces of Si, Ge, diamond and SiC, small organic molecules on Si and Ge, and bare III–V faces. r²SCAN missed 31 measured shifts between two lines of one element in one sample by 0.12 eV on average, or 25% of their mean size (HSE06 by 0.12 eV and PBEsol by 0.14 eV), and by 0.6 at most, and had the right sign in 24 of the 25 of 0.2 eV or more. It missed 6 distances between lines of unlike elements by 0.17 eV on average, or 0.06% (HSE06 by 0.16 eV and PBEsol by 0.24 eV), and by 0.3 at most. In a change of those from one species or surface to another it missed by 0.23 eV, or 25% of the changes' mean size. That met our own marks. It had no case like this one, with such a species on this sort of substrate, so these values' errors may be larger. A transition metal's own line in a compound is less sure: r²SCAN missed 6 measured shifts of Ti, Cr, Fe and Co between gases by 0.45 eV on average, or 18% (HSE06 by 0.30 eV). The scale of Zr is set in a metallic crystal, and carries over to other materials less well. On such scales r²SCAN's binding energies of gases were off from measurements by -0.1 to +0.1 eV for Sn, -1.2 to -0.3 eV for Ti, -1.1 to -0.3 eV for Cr, +0.3 to +0.4 eV for Fe and +0.2 to +0.9 eV for Co (at most 0.3%), and no other element was tested. A distance between such a line and another element's has that error too, and shifts between like compounds should be surer. On the molecules by which we chose the PAW files, r²SCAN's shifts differed on average from those of all-electron PySCF, whose whole core relaxes, by 0.05 eV for Zr (2%; 4 molecules; 0.05 eV in the final-state part alone), 0.04 eV for N (1%; 8 molecules; 0.02 eV in the final-state part alone), 0.05 eV for C (1%; 10 molecules; 0.03 eV in the final-state part alone) and 0.04 eV for Ge (1%; 5 molecules; 0.10 eV in the final-state part alone). In tests on a few insulators and semiconductors, a line moved by 0.03 eV on average and 0.16 at most with the holes twice as far apart, at the same coverage (21 holes, in PBEsol); by 0.03 eV on average and 0.10 at most with a thicker slab (9 holes, in PBEsol); by 0.01 eV on average and 0.08 at most with a finer k-mesh (15 holes, in PBEsol); by 0.03 eV on average and 0.13 at most with a cutoff of 600 eV and exact projectors (9 holes, in r²SCAN). No shift of a surface species from a free molecule was checked against measurements, and such a one also has the error of the face's vacuum level. The lines are for this coverage, and include the field of the species in the other cells. In three PBEsol tests outside metals, a quarter of the coverage moved a line by 0.14 to 0.37 eV, or 14 to 27% of the species' change to the vacuum level. A line also depends on its structure: bonds 0.02 Å shorter moved one molecule's Hf 4f by 0.22 eV.", "substrate": {"about": "Its own lines are of a hole on one atom near the clean slab's middle, which is only 4 Å under its outermost atoms, moved by their initial-state shifts to the mean of that element's atoms there.", "binding_energy_eV": {"Ge 3d5/2": {"r²SCAN": 33.8, "HSE06": 33.82, "PBEsol": 33.82}}, "standard_deviation_of_those_atoms'_levels_in_r²SCAN_eV": {"Ge": 0.07}, "electronic_permittivity_in_the_slab's_middle_in_r²SCAN": 17.1, "change_of_the_vacuum_level_from_the_clean_face's_in_r²SCAN_eV": -1.95}, "lines": [{"line": "Zr 3d5/2", "atom": "Zr1", "which_is": "Zr in ZrCp(NMe2)3, bonded to 3 N and 5 C", "atoms_like_it_with_itself": 1, "bond_lengths_ang": {"N": [2.0, 2.25, 2.29], "C": [2.52, 2.52, 2.54, 2.54, 2.56]}, "height_over_the_clean_face's_outermost_heavy_atom_ang": 2.4, "doubt": "Its energy was slow to settle, probably as electrons drifted into a level that the hole pulls down. So every functional's value may include some or all of that transfer, and a measured line may be split, or lie higher. ", "binding_energy_eV": {"r²SCAN": 186.7, "HSE06": 186.68, "PBEsol": 186.35}, "shifts": [{"from": "free ZrCp(NMe2)3's Zr bonded to 3 N and 5 C", "eV": {"r²SCAN": 1.24, "HSE06": 1.28, "PBEsol": 1.16}, "initial-state_part_in_r²SCAN_eV": 3.16, "final-state_part_in_r²SCAN_eV": -1.92}], "in_r²SCAN": {"bader_charge_without_and_with_the_hole_e": [2.23, 2.0], "species'_gain_of_bader_electrons_with_the_hole": 0.5, "correction_for_the_hole's_images_already_included_eV": 2.77}}, {"line": "N 1s", "atom": "N2", "which_is": "N in ZrCp(NMe2)3, bonded to 2 C and Zr, and to Ge of the surface", "atoms_like_it_with_itself": 2, "bond_lengths_ang": {"C": [1.48, 1.48], "Zr": [2.29], "surface Ge": [2.12]}, "height_over_the_clean_face's_outermost_heavy_atom_ang": 1.4, "binding_energy_eV": {"r²SCAN": 404.15, "HSE06": 404.18, "PBEsol": 404.18}, "shifts": [{"from": "free ZrCp(NMe2)3's N bonded to 2 C and Zr (the mean of 3 such atoms, at 402.79 eV in r²SCAN, which lie from 402.59 to 402.92)", "eV": {"r²SCAN": 1.36, "HSE06": 1.37, "PBEsol": 1.19}, "initial-state_part_in_r²SCAN_eV": 3.23, "final-state_part_in_r²SCAN_eV": -1.87}], "in_r²SCAN": {"bader_charge_without_and_with_the_hole_e": [-1.28, -1.22], "species'_gain_of_bader_electrons_with_the_hole": 0.31, "range_of_the_like_atoms'_initial-state_shifts_from_this_one_eV": [0.0, 0.09], "correction_for_the_hole's_images_already_included_eV": 2.67}}, {"line": "C 1s", "atom": "C3", "which_is": "C in ZrCp(NMe2)3, bonded to 3 H and N", "atoms_like_it_with_itself": 6, "bond_lengths_ang": {"H": [1.09, 1.09, 1.1], "N": [1.48]}, "height_over_the_clean_face's_outermost_heavy_atom_ang": 0.6, "binding_energy_eV": {"r²SCAN": 290.82, "HSE06": 290.83, "PBEsol": 290.61}, "shifts": [{"from": "free ZrCp(NMe2)3's C bonded to 3 H and N", "eV": {"r²SCAN": 0.01, "HSE06": 0.02, "PBEsol": -0.19}, "initial-state_part_in_r²SCAN_eV": 1.99, "final-state_part_in_r²SCAN_eV": -1.98}], "in_r²SCAN": {"bader_charge_without_and_with_the_hole_e": [0.27, -0.81], "species'_gain_of_bader_electrons_with_the_hole": 0.2, "range_of_the_like_atoms'_initial-state_shifts_from_this_one_eV": [-0.23, 0.31], "correction_for_the_hole's_images_already_included_eV": 2.61}}, {"line": "N 1s", "atom": "N4", "which_is": "N in ZrCp(NMe2)3, bonded to 2 C and Zr", "atoms_like_it_with_itself": 1, "bond_lengths_ang": {"C": [1.44, 1.45], "Zr": [2.0]}, "height_over_the_clean_face's_outermost_heavy_atom_ang": 3.4, "doubt": "Its energy was slow to settle, probably as electrons drifted into a level that the hole pulls down. So every functional's value may include some or all of that transfer, and a measured line may be split, or lie higher. ", "binding_energy_eV": {"r²SCAN": 404.05, "HSE06": 404.05, "PBEsol": 404.09}, "shifts": [{"from": "free ZrCp(NMe2)3's N bonded to 2 C and Zr (the mean of 3 such atoms, at 402.79 eV in r²SCAN, which lie from 402.59 to 402.92)", "eV": {"HSE06": 1.24, "PBEsol": 1.1}, "initial-state_part_in_r²SCAN_eV": 2.84, "final-state_part_in_r²SCAN_eV": -1.58}], "in_r²SCAN": {"bader_charge_without_and_with_the_hole_e": [-1.28, -1.21], "species'_gain_of_bader_electrons_with_the_hole": 0.28, "correction_for_the_hole's_images_already_included_eV": 2.92}}, {"line": "C 1s", "atom": "C5", "which_is": "C in ZrCp(NMe2)3, bonded to H, 2 C and Zr", "atoms_like_it_with_itself": 5, "bond_lengths_ang": {"H": [1.08], "C": [1.41, 1.42], "Zr": [2.52]}, "height_over_the_clean_face's_outermost_heavy_atom_ang": 3.9, "doubt": "Its energy was slow to settle, probably as electrons drifted into a level that the hole pulls down. So every functional's value may include some or all of that transfer, and a measured line may be split, or lie higher. ", "binding_energy_eV": {"r²SCAN": 290.87, "HSE06": 290.97, "PBEsol": 290.8}, "shifts": [{"from": "free ZrCp(NMe2)3's C bonded to H, 2 C and Zr", "eV": {"r²SCAN": 1.03, "HSE06": 1.02, "PBEsol": 0.9}, "initial-state_part_in_r²SCAN_eV": 2.34, "final-state_part_in_r²SCAN_eV": -1.31}], "in_r²SCAN": {"bader_charge_without_and_with_the_hole_e": [-0.14, -1.27], "species'_gain_of_bader_electrons_with_the_hole": 0.28, "range_of_the_like_atoms'_initial-state_shifts_from_this_one_eV": [-0.1, 0.09], "correction_for_the_hole's_images_already_included_eV": 3.03}}, {"line": "Ge 3d5/2", "atom": "Ge6", "which_is": "surface Ge bonded to 3 Ge, and to N of the species", "atoms_like_it_with_itself": 2, "bond_lengths_ang": {"Ge": [2.47, 2.51, 2.59], "species N": [2.12]}, "height_over_the_clean_face's_outermost_heavy_atom_ang": -0.5, "binding_energy_eV": {"r²SCAN": 34.22, "HSE06": 34.28, "PBEsol": 34.17}, "shifts": [{"from": "the substrate's own line", "eV": {"r²SCAN": 0.42, "HSE06": 0.46, "PBEsol": 0.34}, "initial-state_part_in_r²SCAN_eV": 0.33, "final-state_part_in_r²SCAN_eV": 0.09}], "in_r²SCAN": {"bader_charge_without_and_with_the_hole_e": [0.27, 0.06], "range_of_the_like_atoms'_initial-state_shifts_from_this_one_eV": [0.0, 0.1], "correction_for_the_hole's_images_already_included_eV": 2.45}}], "agreement_of_the_functionals": {"shifts_whose_sign_they_agree_on": 5, "shifts_whose_sign_they_disagree_on": 0, "other_shifts_within_0.1_eV_of_zero_in_one_or_more": 1, "their_mean_span": "0.15 eV, or 17% of the shifts' mean size"}, "clean_face's_top_atoms'_binding_energies_in_r²SCAN_eV": ["Ge bonded to 3 Ge, 0.0 Å deep: 33.29", "Ge bonded to 4 Ge, 1.6 Å deep: 33.65", "Ge bonded to 3 Ge, 0.8 Å deep: 33.86"], "structure": {"about": "In Å, with z along the outward normal. The atoms with lines are numbered, and the rest of the species and the slab's nearest atoms follow.", "cell_ang": [[11.313, 0.0, 0.0], [0.0, 11.313, 0.0], [0.0, 0.0, 26.0]], "atoms": ["Zr1 0.00 0.00 0.00", "N2 -1.40 -1.52 -0.98", "C3 0.27 2.46 -1.78", "N4 1.44 -0.93 1.03", "C5 -1.96 0.30 1.55", "Ge6 -0.72 -2.28 -2.83", "C -0.06 1.44 2.09", "C -0.82 0.28 2.37", "C -1.92 1.48 0.75", "C -0.75 2.18 1.11", "H 0.88 1.72 2.55", "H -0.56 -0.50 3.07", "H -2.74 -0.44 1.53", "H -2.66 1.78 0.02", "H -0.44 3.14 0.72", "C 1.76 -2.06 0.19", "C 2.15 -0.98 2.28", "H 2.82 -2.09 -0.09", "H 1.47 -3.02 0.64", "H 1.22 -2.01 -0.78", "H 3.23 -0.92 2.10", "H 1.95 -1.92 2.82", "H 1.87 -0.15 2.93", "N 1.21 1.48 -1.20", "C 2.29 2.16 -0.47", "H 0.12 3.31 -1.12", "H 0.64 2.86 -2.73", "H -0.70 2.00 -2.00", "H 2.78 2.89 -1.12", "H 1.90 2.70 0.40", "H 3.03 1.43 -0.14", "C -1.63 -2.69 -0.11", "C -2.70 -0.90 -1.33", "H -2.34 -3.38 -0.58", "H -2.06 -2.38 0.86", "H -0.70 -3.22 0.06", "H -3.35 -1.62 -1.84", "H -3.24 -0.54 -0.46", "H -2.55 -0.06 -2.01", "Ge 2.10 0.53 -2.87", "Ge 0.08 -0.28 -4.04", "Ge -2.77 -3.16 -3.98", "Ge 1.10 -4.09 -2.40", "Ge 2.90 -8.76 -4.11", "Ge -7.38 -1.20 -2.38", "Ge -3.78 -4.86 -2.42", "Ge 6.58 -9.63 -2.43", "Ge 1.41 -7.24 -5.37", "Ge -2.98 -8.68 -3.97", "Ge 5.00 -7.90 -3.23", "Ge 0.05 -5.67 -4.02", "Ge -2.09 -6.53 -3.23", "Ge -1.42 -10.08 -5.32", "Ge -4.24 -1.57 -5.24", "Ge -5.75 -0.09 -3.93", "Ge 1.47 -1.65 -5.54", "Ge -1.42 -4.41 -5.58", "Ge 2.77 -2.89 -3.88"]}, "run_times": ["the ground state of a slab in VASP, in PBEsol and then r²SCAN, with its answer to a field (110 atoms): 1,516 s on 16 vCPUs (AMD EPYC).", "the ground state of a slab in VASP, in PBEsol and then r²SCAN and then HSE06 (110 atoms): 2,678 s on 16 vCPUs (Intel Xeon).", "a core hole of a slab in VASP, in PBEsol and then r²SCAN, 6 runs (110 atoms): 545 to 860 s each on 16 vCPUs (AMD EPYC, Intel Xeon).", "a core hole of a slab in VASP, in PBEsol and then r²SCAN and then HSE06, 6 runs (110 atoms): 1,882 to 2,249 s each on 16 vCPUs (AMD EPYC, Intel Xeon)."]}